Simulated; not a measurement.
{"formula": "SrInAlF6", "space_group": "P312", "property": "dielectric response", "method": {"name": "r²SCAN perturbation theory, at 0 K", "program": "dft", "known_error": "In our tests against measurements, in r²SCAN, electronic permittivities of main-group and closed-shell compounds were typically 4% too high (65 crystals)."}, "notes": ["The indices and the reflectance, at normal incidence, hold well below the gap and above the vibrations, and the polarisability is by Clausius and Mossotti's relation. A single permittivity is a mean over directions, and the single index and the reflectance follow from the mean electronic permittivity. The principal indices are listed lowest first, and the birefringence is their spread.", "Tensors have x along a and y in the plane of a and b, and a Born tensor is that of the atom at its site's listed position, with a row for each direction of the field.", "The listed frequencies are harmonic, at Γ and transverse, with each degenerate set given once, and a negative one is imaginary. Stability away from Γ wasn't calculated.", "The remaining notes are on the crystal's structure and ground state.", "The gap of a halide in r²SCAN is typically 25 to 35% too narrow, by our tests."], "caution": "Some of these results are doubtful; see the notes after them.", "values": {"static_permittivity": null, "electronic_permittivity": 2.32, "ionic_permittivity": null, "refractive_index": 1.52, "principal_refractive_indices": [1.511, 1.529, 1.529], "birefringence": 0.018, "reflectance_below_the_gap": 0.043, "electronic_polarisability_Å3_per_formula_unit": 11.6, "static_permittivity_tensor": null, "electronic_permittivity_tensor": [[2.34, 0, 0], [0, 2.34, 0], [0, 0, 2.28]], "born_charges_e": [{"site": "Sr", "mean": 2.47, "tensor": [[2.67, 0, 0], [0, 2.67, 0], [0, 0, 2.07]]}, {"site": "In", "mean": 1.67, "tensor": [[1.59, 0, 0], [0, 1.59, 0], [0, 0, 1.83]]}, {"site": "Al", "mean": 3.03, "tensor": [[3.08, 0, 0], [0, 3.08, 0], [0, 0, 2.92]]}, {"site": "F", "mean": -1.19, "tensor": [[-1.11, -0.01, 0.16], [-0.05, -1.33, -0.47], [0.13, -0.46, -1.14]]}], "infrared_active_frequencies_cm-1": [-44, 52, 57, 111, 158, 203, 246, 331, 347, 382, 389, 526, 555], "permittivity_that_each_adds": null, "other_optical_frequencies_cm-1": [229, 377, 518], "highest_polar_longitudinal_frequency_cm-1": 631}, "structure": {"cell": {"a": 5.836, "c": 5.395}, "sites": [["Sr", "1a", 0, 0, 0], ["In", "1d", "1/3", "2/3", 0.5], ["Al", "1e", "2/3", "1/3", 0], ["F", "6l", 0.4063, 0.0798, 0.8085]], "relaxed_in": "r²SCAN", "starting_structure": "a calculated one from the Alexandria database"}, "ground_state": {"method": "r²SCAN", "program": "dft", "energy_above_hull_meV_per_atom": 128, "magnetic_order": "none"}, "notes_on_the_results": {"notes": ["The static permittivity is too unsure to count as a result. A vibration at Γ is imaginary, at 44i cm⁻¹, so in r²SCAN the crystal would distort, unless zero-point motion or heat holds it. The ions' response holds only at a minimum. Moving the atoms along the vibration at 44i cm⁻¹ would lower the space group to P3. From the electrons and the real vibrations alone, the static permittivity would be 11.5 in the plane of a and b and 10.4 along c, with a mean of 11.1. That leaves out a polar vibration that came out imaginary or at zero, so a real crystal's value may be far higher for a field along that vibration's dipole.", "The lowest optical vibration's kinetic energy is 67% F and 23% Sr, and the highest one's 67% Al and 32% F."]}, "run_times": {"this_property": ["r²SCAN DFPT Γ-point phonons, permittivity and Born charges with their ground state (9 atoms, 80 k-points, further k-points of its own for the field's response): 26 s on 16 vCPUs (Intel Xeon)."]}}